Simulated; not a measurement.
{"formula": "BaTiF5", "space_group": "C2/c", "property": "infrared spectrum", "method": {"name": "r²SCAN+U (U = 1.4 eV on Ti), from the harmonic vibrations at Γ and the Born charges, with those charges from Berry phases, and with the electronic permittivity in HSE06", "program": "dft", "known_error": "In our tests of r²SCAN on 200 measured infrared and Raman lines of 41 crystals, half of the frequencies were within 1.6% and nine in ten within 7%, soft ones worst, but no intensity was compared with a measurement; none of those tests was on a magnet."}, "notes": ["In our tests HSE06's electronic permittivity was 5% below the measured one in MnO, and 7 to 25% below PBEsol+U's in four oxides.", "By symmetry, the optical modes are 8Ag + 10Bg, seen in Raman spectra alone; and 10Au + 11Bu, seen in infrared spectra alone.", "Only a few kinds of bond are examined in naming a mode's motion, so it may also stretch others.", "The lines are at their harmonic, transverse frequencies. Stability away from Γ wasn't calculated. Intensities are areas, averaged over directions and for a mole of the formula as it's written. A relative one has the largest as 100, and is null where symmetry forbids the line. Brackets give the direction of the field that is absorbed. Only the main shares of the kinetic energy are given.", "The remaining notes are on the crystal's structure and ground state.", "In our tests on five chlorides and bromides, the gap in r²SCAN with a U was up to 1.5 eV too narrow. We have tested no fluoride, whose gap may be several eV too narrow.", "r²SCAN+U can choose the wrong magnetic order, or give one to a crystal that really has none.", "A U can give moments to a compound with one d electron that really has none, as it does the metal SrVO₃, and VO₂, whose ions really pair."], "caution": "Some of these results are doubtful; see the notes after them.", "structure": {"cell": {"a": 9.796, "b": 7.132, "c": 8.162, "beta": 114.16}, "sites": [["Ba", "4e", 0, 0.4523, 0.25], ["Ti", "4a", 0, 0, 0], ["F", "4e", 0, 0.0615, 0.25], ["F", "8f", 0.0108, 0.2799, 0.9718], ["F", "8f", 0.2113, 0.017, 0.6058]], "relaxed_in": "r²SCAN+U (U = 1.4 eV on Ti)", "starting_structure": "a calculated one from the Alexandria database"}, "values": {"infrared_active_lines": 21, "strongest_line_cm-1": 541, "its_intensity_km_per_mol": 865, "total_intensity_km_per_mol": 2395, "highest_polar_longitudinal_frequency_cm-1": 680, "lines": [{"frequency_cm-1": 21, "symmetry": "Bg", "relative_intensity": null, "raman_active": true, "kinetic_energy": "F 99%"}, {"frequency_cm-1": 33, "symmetry": "Ag", "relative_intensity": null, "raman_active": true, "kinetic_energy": "F 100%"}, {"frequency_cm-1": 49, "symmetry": "Bg", "relative_intensity": null, "raman_active": true, "kinetic_energy": "F 99%"}, {"frequency_cm-1": 76, "symmetry": "Bu (⊥ b)", "relative_intensity": 7, "raman_active": false, "kinetic_energy": "F 65%, Ba 29%"}, {"frequency_cm-1": 87, "symmetry": "Ag", "relative_intensity": null, "raman_active": true, "kinetic_energy": "Ba 94%"}, {"frequency_cm-1": 99, "symmetry": "Bg", "relative_intensity": null, "raman_active": true, "kinetic_energy": "Ba 99%"}, {"frequency_cm-1": 99, "symmetry": "Bu (⊥ b)", "relative_intensity": 1, "raman_active": false, "kinetic_energy": "F 84%"}, {"frequency_cm-1": 103, "symmetry": "Au (∥ b)", "relative_intensity": 5, "raman_active": false, "kinetic_energy": "F 79%"}, {"frequency_cm-1": 121, "symmetry": "Au (∥ b)", "relative_intensity": 7, "raman_active": false, "kinetic_energy": "F 81%, Ba 16%"}, {"frequency_cm-1": 132, "symmetry": "Ag", "relative_intensity": null, "raman_active": true, "kinetic_energy": "F 100%"}, {"frequency_cm-1": 133, "symmetry": "Bu (⊥ b)", "relative_intensity": 13, "raman_active": false, "kinetic_energy": "F 55%, Ba 40%"}, {"frequency_cm-1": 141, "symmetry": "Au (∥ b)", "relative_intensity": 1, "raman_active": false, "kinetic_energy": "F 87%"}, {"frequency_cm-1": 144, "symmetry": "Bg", "relative_intensity": null, "raman_active": true, "kinetic_energy": "Ba 91%"}, {"frequency_cm-1": 160, "symmetry": "Bu (⊥ b)", "relative_intensity": 0, "raman_active": false, "kinetic_energy": "F 83%"}, {"frequency_cm-1": 165, "symmetry": "Bu (⊥ b)", "relative_intensity": 1, "raman_active": false, "kinetic_energy": "F 48%, Ti 40%"}, {"frequency_cm-1": 181, "symmetry": "Ag", "relative_intensity": null, "raman_active": true, "kinetic_energy": "F 98%"}, {"frequency_cm-1": 192, "symmetry": "Au (∥ b)", "relative_intensity": 2, "raman_active": false, "kinetic_energy": "F 70%, Ba 17%"}, {"frequency_cm-1": 198, "symmetry": "Ag", "relative_intensity": null, "raman_active": true, "kinetic_energy": "F 100%"}, {"frequency_cm-1": 212, "symmetry": "Bg", "relative_intensity": null, "raman_active": true, "kinetic_energy": "F 100%"}, {"frequency_cm-1": 230, "symmetry": "Bg", "relative_intensity": null, "raman_active": true, "kinetic_energy": "F 97%"}, {"frequency_cm-1": 230, "symmetry": "Au (∥ b)", "relative_intensity": 0, "raman_active": false, "kinetic_energy": "F 61%, Ti 39%"}, {"frequency_cm-1": 233, "symmetry": "Bu (⊥ b)", "relative_intensity": 2, "raman_active": false, "kinetic_energy": "F 66%, Ti 31%"}, {"frequency_cm-1": 233, "symmetry": "Bg", "relative_intensity": null, "raman_active": true, "kinetic_energy": "F 96%"}, {"frequency_cm-1": 248, "symmetry": "Au (∥ b)", "relative_intensity": 0, "raman_active": false, "kinetic_energy": "F 77%, Ti 22%"}, {"frequency_cm-1": 252, "symmetry": "Ag", "relative_intensity": null, "raman_active": true, "kinetic_energy": "F 96%"}, {"frequency_cm-1": 263, "symmetry": "Bu (⊥ b)", "relative_intensity": 0, "raman_active": false, "kinetic_energy": "F 68%, Ti 28%"}, {"frequency_cm-1": 266, "symmetry": "Bu (⊥ b)", "relative_intensity": 30, "raman_active": false, "kinetic_energy": "F 70%, Ti 25%"}, {"frequency_cm-1": 282, "symmetry": "Au (∥ b)", "relative_intensity": 0, "raman_active": false, "kinetic_energy": "F 69%, Ti 29%"}, {"frequency_cm-1": 374, "symmetry": "Au (∥ b)", "relative_intensity": 4, "raman_active": false, "kinetic_energy": "Ti 68%, F 31%"}, {"frequency_cm-1": 388, "symmetry": "Bu (⊥ b)", "relative_intensity": 35, "raman_active": false, "kinetic_energy": "F 84%, Ti 16%", "motion": "stretches Ti–F"}, {"frequency_cm-1": 390, "symmetry": "Bg", "relative_intensity": null, "raman_active": true, "kinetic_energy": "F 100%", "motion": "stretches Ti–F"}, {"frequency_cm-1": 411, "symmetry": "Ag", "relative_intensity": null, "raman_active": true, "kinetic_energy": "F 100%", "motion": "stretches Ti–F"}, {"frequency_cm-1": 419, "symmetry": "Bg", "relative_intensity": null, "raman_active": true, "kinetic_energy": "F 100%", "motion": "stretches Ti–F"}, {"frequency_cm-1": 438, "symmetry": "Bu (⊥ b)", "relative_intensity": 2, "raman_active": false, "kinetic_energy": "F 54%, Ti 46%", "motion": "stretches Ti–F"}, {"frequency_cm-1": 440, "symmetry": "Au (∥ b)", "relative_intensity": 63, "raman_active": false, "kinetic_energy": "F 53%, Ti 47%", "motion": "stretches Ti–F"}, {"frequency_cm-1": 541, "symmetry": "Bu (⊥ b)", "relative_intensity": 100, "raman_active": false, "kinetic_energy": "F 54%, Ti 46%", "motion": "stretches Ti–F"}, {"frequency_cm-1": 554, "symmetry": "Ag", "relative_intensity": null, "raman_active": true, "kinetic_energy": "F 100%", "motion": "stretches Ti–F"}, {"frequency_cm-1": 556, "symmetry": "Bg", "relative_intensity": null, "raman_active": true, "kinetic_energy": "F 100%", "motion": "stretches Ti–F"}, {"frequency_cm-1": 569, "symmetry": "Au (∥ b)", "relative_intensity": 1, "raman_active": false, "kinetic_energy": "F 59%, Ti 41%", "motion": "stretches Ti–F"}]}, "ground_state": {"method": "r²SCAN+U", "program": "dft", "energy_above_hull_meV_per_atom": 37, "magnetic_order": "antiferromagnetic"}, "notes_on_the_results": {"notes": ["The Born charges, as means over directions and each element's atoms, are 2.66 for Ba, 3.45 for Ti and −1.22 for F. A line's dipole needn't follow from the mean Born charges, since their principal values run from −2.38 to −0.58 for F.", "The lowest vibration at Γ, at 21 cm⁻¹, is too near zero to tell whether the crystal would distort.", "The remaining notes are on the crystal's structure and ground state.", "The crystal lies 37 meV per atom above another structure of this formula, one from our own calculations in space group P2_12_12_1."]}, "run_times": {"this_property": ["r²SCAN+U finite-difference Γ-point phonons with their ground state (14 atoms, 60 k-points, spin-polarised): 28 min on 16 vCPUs (Intel Xeon).", "r²SCAN+U single point with Berry-phase polarisation, 22 runs (14 atoms, 100 k-points, spin-polarised): 13 to 43 s each on 16 vCPUs, summing to 10 min.", "HSE06 single point (14 atoms, 18 k-points, spin-polarised): 1.9 min on 16 vCPUs (Intel Xeon).", "HSE06 DFPT permittivity and Born charges with their ground state (14 atoms, 18 k-points, further k-points of its own for the field's response, spin-polarised): 3.2 min on 32 vCPUs (Intel Xeon).", "Together these used 12 vCPU-hours."]}}